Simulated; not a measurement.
{"formula": "La3SbO4Cl4", "space_group": "Pmm2", "property": "spin–orbit splittings at the band edges", "method": {"name": "r²SCAN with spin–orbit coupling", "program": "dft", "known_error": "In our tests on 11 semiconductors with no atom heavier than tellurium, r²SCAN's split-off energies were typically 5% under the measured ones (in Carrier and Wei, arXiv:cond-mat/0403409), while its gaps are usually too narrow, and its spin splittings have had only one test against measurement (Sakano et al., arXiv:1205.3005)."}, "notes": ["The bands, and so the gap, were made self-consistent with spin–orbit coupling, with no atom moved.", "Coordinates of k are in the reciprocal axes of the conventional cell.", "The remaining notes are on the crystal's structure and ground state.", "The gap in r²SCAN is typically 20 to 30% too narrow, by our tests."], "values": {"r²SCAN_gap_without_the_coupling_eV": 3.74, "r²SCAN_gap_with_the_coupling_eV": 3.74, "valence_top_at": "zone-boundary point k = (0, 0, 0.5)", "conduction_bottom_at": "Γ", "valence_spin_splitting_meV": 0, "valence_spin_splitting_coefficient_α_eV_Å": "under 0.05", "conduction_spin_splitting_meV": 0, "conduction_spin_splitting_coefficient_α_eV_Å": 0.07}, "structure": {"cell": {"a": 4.031, "b": 8.031, "c": 7.186}, "sites": [["La", "1a", 0, 0, 0], ["La", "2h", 0.5, 0.2495, 0.367], ["Sb", "1b", 0, 0.5, 0.0484], ["O", "1c", 0.5, 0, 0.1859], ["O", "1d", 0.5, 0.5, 0.1774], ["O", "2g", 0, 0.2693, 0.1845], ["Cl", "1a", 0, 0, 0.5315], ["Cl", "1b", 0, 0.5, 0.5397], ["Cl", "2h", 0.5, 0.2281, 0.8099]], "relaxed_in": "r²SCAN", "starting_structure": "a calculated one, made by putting other elements into a structure from the Materials Project or the Crystallography Open Database and relaxing it with the learned potential PET-OMat"}, "ground_state": {"method": "r²SCAN", "program": "dft", "energy_above_hull_meV_per_atom": 0, "magnetic_order": "none"}, "notes_on_the_results": {"notes": ["Without the coupling, neither edge is a threefold level that lies clear of the other bands, so no split-off energy is given.", "Spins at the valence edge: the band's two branches lie within 1 meV of each other. Near the zone-boundary point k = (0, 0, 0.5) they have no splitting that is linear in k, or one with a coefficient under 0.05 eV Å. The fit gives about 0.023, which is too small to be resolved here.", "Spins at the conduction edge: the band's two branches lie within 1 meV of each other. Near Γ they part by 2αk, with a linear coefficient α of 0.07 eV Å along [0 1 0] and next to nothing across it. The spins keep mostly to one axis, along [1 0 0]. Their component along it makes up 100% of their squared length, with each direction of k weighted by its splitting squared. Rashba's pattern makes up 47% of the spins' squared length, with the same weights.", "The remaining notes are on the crystal's structure and ground state.", "An estimate puts this formula's other structure higher. It rests on a stored DFT result in the DFT code's r²SCAN+D3, shifted by a fit to the scale of the DFT code's r²SCAN. Only the shift depends on a structure that a learned potential relaxed."]}, "run_times": {"this_property": ["r²SCAN+SOC single point with band energies (12 atoms, 54 k-points, with a search for the band edges over many further k-points): 25 s on 16 vCPUs (AMD EPYC)."]}}